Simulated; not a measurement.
{"material": "amorphous SrTiO₃ on 4H-SiC", "family": "amorphous insulators on GaN and silicon carbide", "design": {"channel": "4H-SiC", "host": "Sr", "guest": "Ti", "share": 0.5, "nitrogen": 0}, "what": "one periodic stack of amorphous SrTiO₃ and 4H-SiC(0001), with two interfaces", "formula": "Sr19Ti19C120H24O69Si120", "method": "Quenched from the melt with the learned potential PET-MAD, and partly relaxed in r²SCAN with the channel's inner planes held. The barriers use this stack's line-up, HSE06 edges for the channel, and dielectric-dependent PBE0 edges for the vibrating glass. The channel is two mirrored halves, whose backs are capped with hydrogen and face each other across a gap.", "check_against_measurements": {"summary": "Barriers for holes were compared with 18 photoemission values from three groups, mostly of simple oxides on GaN. A change of insulator within one group's values was 0.63 eV off, against 1.03 eV for predicting no change, but among the metal oxides alone it was hardly better than predicting no change. Barriers for electrons failed the same check (1.6 eV off, no better than no change), and oxynitrides, the interface's own dipole and the other properties are unchecked.", "properties": {"barrier for holes": {"bar": "missed, with an error in a change of 0.63 eV, where 0.5 was allowed and predicting no change gives 1.03", "least_change_taken_as_resolved": "0.65 eV"}}, "failed": {"barrier for electrons": "an error in a change of 1.63 eV, against a bar of 0.50 and 1.60 for predicting no change"}}, "known_limit": "Against 12 measured cases on GaN and SiC, ten of this method's conduction edges were within about 0.8 eV, as often high as low. MgO's was about 3 eV too low, and that of an oxide of Al and Ti 1.5 eV too high. So a change in the barrier for electrons between insulators was no better than predicting none.", "caveats": ["By our own rule, a cell is partly crystallised if its cations' strongest Bragg peak is over half a perfect crystal's. Glassy ones have 0.15 to 0.4 of it, and some lie between.", "The hybrid's gaps of these glasses can miss those of real films by about 2 eV either way. Silica's is 9.9 eV against a measured 8.9 (Afanas'ev and Stesmans, 2000), and MgO's barriers on GaN are 2.3 eV for holes and 0.1 for electrons, against a measured 1.2 and 2.8 (Supardan and colleagues, 2019)."], "quench_ps": 13.8, "partly_crystallised": false, "strongest_bragg_peak_of_the_cations": 0.245, "barriers_ev": {"electrons": 0.728, "holes": 1.882}, "r2scan_gap_at_one_k_point_ev": 1.84, "largest_force_left_ev_angstrom": 0.328, "structure_from_learned_potential": {"lattice_angstrom": [[9.228, 5.328, 0.0], [-9.228, 5.328, 0.0], [0.0, 0.0, 46.318]], "sites_fractional": [["Si", 0.9978, 0.5012, 0.5919], ["Si", 0.166, 0.8345, 0.5832], ["Si", 0.9967, 0.0067, 0.5944], ["Si", 0.1652, 0.3437, 0.5921], ["Si", 0.3345, 0.6708, 0.5915], ["Si", 0.3328, 0.1676, 0.5927], ["Si", 0.5019, 0.5053, 0.5931], ["Si", 0.6616, 0.8367, 0.594], ["Si", 0.5037, 0.0012, 0.5903], ["Si", 0.6618, 0.3298, 0.5923], ["Si", 0.8311, 0.6645, 0.5931], ["Si", 0.8311, 0.1713, 0.5916], ["C", 0.1653, 0.6669, 0.5774], ["C", 0.3339, 0.0017, 0.5778], ["C", 0.166, 0.1715, 0.5799], ["C", 0.3349, 0.5049, 0.5782], ["C", 0.4983, 0.8341, 0.5774], ["C", 0.4979, 0.3348, 0.5787], ["C", 0.6689, 0.6714, 0.5793], ["C", 0.8306, 0.001, 0.5789], ["C", 0.6638, 0.168, 0.5768], ["C", 0.8305, 0.4991, 0.5789], ["C", 0.9983, 0.836, 0.5796], ["C", 0.9995, 0.3383, 0.5774], ["Si", 0.1665, 0.6656, 0.5363], ["Si", 0.3344, 0.0012, 0.5364], ["Si", 0.1663, 0.1683, 0.5383], ["Si", 0.3341, 0.5007, 0.5376], ["Si", 0.5006, 0.8333, 0.5372], ["Si", 0.4995, 0.3339, 0.5379], ["Si", 0.6669, 0.6675, 0.5382], ["Si", 0.8327, 0.0001, 0.5382], ["Si", 0.6665, 0.167, 0.537], ["Si", 0.8319, 0.4989, 0.5378], ["Si", 0.9984, 0.8338, 0.5371], ["Si", 0.9997, 0.3339, 0.5373], ["C", 0.1667, 0.5, 0.5238], ["C", 0.3333, 0.8333, 0.5238], ["C", 0.1667, 1.0, 0.5238], ["C", 0.3333, 0.3333, 0.5238], ["C", 0.5, 0.6667, 0.5238], ["C", 0.5, 0.1667, 0.5238], ["C", 0.6667, 0.5, 0.5238], ["C", 0.8333, 0.8333, 0.5238], ["C", 0.6667, 1.0, 0.5238], ["C", 0.8333, 0.3333, 0.5238], ["C", 0.0, 0.6667, 0.5238], ["C", 0.0, 0.1667, 0.5238], ["Si", 0.1667, 0.5, 0.4829], ["Si", 0.3333, 0.8333, 0.4829], ["Si", 0.1667, 1.0, 0.4829], ["Si", 0.3333, 0.3333, 0.4829], ["Si", 0.5, 0.6667, 0.4829], ["Si", 0.5, 0.1667, 0.4829], ["Si", 0.6667, 0.5, 0.4829], ["Si", 0.8333, 0.8333, 0.4829], ["Si", 0.6667, 1.0, 0.4829], ["Si", 0.8333, 0.3333, 0.4829], ["Si", 0.0, 0.6667, 0.4829], ["Si", 0.0, 0.1667, 0.4829], ["C", 0.1667, 0.6667, 0.4693], ["C", 0.3333, 0.0, 0.4693], ["C", 0.1667, 0.1667, 0.4693], ["C", 0.3333, 0.5, 0.4693], ["C", 0.5, 0.8333, 0.4693], ["C", 0.5, 0.3333, 0.4693], ["C", 0.6667, 0.6667, 0.4693], ["C", 0.8333, 0.0, 0.4693], ["C", 0.6667, 0.1667, 0.4693], ["C", 0.8333, 0.5, 0.4693], ["C", 0.0, 0.8333, 0.4693], ["C", 0.0, 0.3333, 0.4693], ["Si", 0.1667, 0.6667, 0.4286], ["Si", 0.3333, 0.0, 0.4286], ["Si", 0.1667, 0.1667, 0.4286], ["Si", 0.3333, 0.5, 0.4286], ["Si", 0.5, 0.8333, 0.4286], ["Si", 0.5, 0.3333, 0.4286], ["Si", 0.6667, 0.6667, 0.4286], ["Si", 0.8333, 0.0, 0.4286], ["Si", 0.6667, 0.1667, 0.4286], ["Si", 0.8333, 0.5, 0.4286], ["Si", 0.0, 0.8333, 0.4286], ["Si", 0.0, 0.3333, 0.4286], ["C", 1.0, 0.5, 0.4151], ["C", 0.1667, 0.8333, 0.4151], ["C", 0.0, 0.0, 0.4151], ["C", 0.1667, 0.3333, 0.4151], ["C", 0.3333, 0.6667, 0.4151], ["C", 0.3333, 0.1667, 0.4151], ["C", 0.5, 0.5, 0.4151], ["C", 0.6667, 0.8333, 0.4151], ["C", 0.5, 1.0, 0.4151], ["C", 0.6667, 0.3333, 0.4151], ["C", 0.8333, 0.6667, 0.4151], ["C", 0.8333, 0.1667, 0.4151], ["Si", 1.0, 0.5, 0.3742], ["Si", 0.1667, 0.8333, 0.3742], ["Si", 0.0, 0.0, 0.3742], ["Si", 0.1667, 0.3333, 0.3742], ["Si", 0.3333, 0.6667, 0.3742], ["Si", 0.3333, 0.1667, 0.3742], ["Si", 0.5, 0.5, 0.3742], ["Si", 0.6667, 0.8333, 0.3742], ["Si", 0.5, 1.0, 0.3742], ["Si", 0.6667, 0.3333, 0.3742], ["Si", 0.8333, 0.6667, 0.3742], ["Si", 0.8333, 0.1667, 0.3742], ["C", 0.1667, 0.6667, 0.3606], ["C", 0.3333, 0.0, 0.3606], ["C", 0.1667, 0.1667, 0.3606], ["C", 0.3333, 0.5, 0.3606], ["C", 0.5, 0.8333, 0.3606], ["C", 0.5, 0.3333, 0.3606], ["C", 0.6667, 0.6667, 0.3606], ["C", 0.8333, 0.0, 0.3606], ["C", 0.6667, 0.1667, 0.3606], ["C", 0.8333, 0.5, 0.3606], ["C", 0.0, 0.8333, 0.3606], ["C", 0.0, 0.3333, 0.3606], ["H", 0.1667, 0.6667, 0.3375], ["H", 0.3333, 0.0, 0.3375], ["H", 0.1667, 0.1667, 0.3375], ["H", 0.3333, 0.5, 0.3375], ["H", 0.5, 0.8333, 0.3375], ["H", 0.5, 0.3333, 0.3375], ["H", 0.6667, 0.6667, 0.3375], ["H", 0.8333, 0.0, 0.3375], ["H", 0.6667, 0.1667, 0.3375], ["H", 0.8333, 0.5, 0.3375], ["H", 0.0, 0.8333, 0.3375], ["H", 0.0, 0.3333, 0.3375], ["Si", 0.0073, 0.5051, 0.9975], ["Si", 0.1703, 0.8372, 0.0008], ["Si", 0.0021, 0.005, 0.0005], ["Si", 0.1722, 0.3401, 0.9989], ["Si", 0.3406, 0.6658, 0.9988], ["Si", 0.3342, 0.1693, 0.9992], ["Si", 0.4986, 0.4975, 0.0005], ["Si", 0.6682, 0.835, 0.0079], ["Si", 0.4982, 0.0017, 0.9979], ["Si", 0.6637, 0.3357, 0.0004], ["Si", 0.8353, 0.6657, 1.0], ["Si", 0.8345, 0.1735, 0.9978], ["C", 0.1735, 0.6704, 0.0124], ["C", 0.3346, 0.0033, 0.0133], ["C", 0.1676, 0.1691, 0.0131], ["C", 0.3372, 0.5029, 0.0143], ["C", 0.5014, 0.8357, 0.0135], ["C", 0.4985, 0.3337, 0.0145], ["C", 0.6684, 0.6668, 0.0132], ["C", 0.835, 0.0047, 0.013], ["C", 0.6662, 0.168, 0.0124], ["C", 0.8363, 0.5012, 0.0128], ["C", 0.0002, 0.8354, 0.0133], ["C", 0.0018, 0.3364, 0.0126], ["Si", 0.1678, 0.6666, 0.0537], ["Si", 0.3339, 0.0012, 0.0541], ["Si", 0.1673, 0.1673, 0.054], ["Si", 0.3333, 0.5, 0.0545], ["Si", 0.4993, 0.8337, 0.0549], ["Si", 0.4989, 0.3327, 0.0546], ["Si", 0.6667, 0.6657, 0.0551], ["Si", 0.8343, 0.002, 0.055], ["Si", 0.6667, 0.1673, 0.0536], ["Si", 0.8345, 0.4999, 0.0539], ["Si", 0.0005, 0.8337, 0.0543], ["Si", 0.0001, 0.3344, 0.0535], ["C", 0.1667, 0.5, 0.0678], ["C", 0.3333, 0.8333, 0.0678], ["C", 0.1667, 1.0, 0.0678], ["C", 0.3333, 0.3333, 0.0678], ["C", 0.5, 0.6667, 0.0678], ["C", 0.5, 0.1667, 0.0678], ["C", 0.6667, 0.5, 0.0678], ["C", 0.8333, 0.8333, 0.0678], ["C", 0.6667, 1.0, 0.0678], ["C", 0.8333, 0.3333, 0.0678], ["C", 0.0, 0.6667, 0.0678], ["C", 0.0, 0.1667, 0.0678], ["Si", 0.1667, 0.5, 0.1087], ["Si", 0.3333, 0.8333, 0.1087], ["Si", 0.1667, 1.0, 0.1087], ["Si", 0.3333, 0.3333, 0.1087], ["Si", 0.5, 0.6667, 0.1087], ["Si", 0.5, 0.1667, 0.1087], ["Si", 0.6667, 0.5, 0.1087], ["Si", 0.8333, 0.8333, 0.1087], ["Si", 0.6667, 1.0, 0.1087], ["Si", 0.8333, 0.3333, 0.1087], ["Si", 0.0, 0.6667, 0.1087], ["Si", 0.0, 0.1667, 0.1087], ["C", 0.1667, 0.6667, 0.1223], ["C", 0.3333, 0.0, 0.1223], ["C", 0.1667, 0.1667, 0.1223], ["C", 0.3333, 0.5, 0.1223], ["C", 0.5, 0.8333, 0.1223], ["C", 0.5, 0.3333, 0.1223], ["C", 0.6667, 0.6667, 0.1223], ["C", 0.8333, 0.0, 0.1223], ["C", 0.6667, 0.1667, 0.1223], ["C", 0.8333, 0.5, 0.1223], ["C", 0.0, 0.8333, 0.1223], ["C", 0.0, 0.3333, 0.1223], ["Si", 0.1667, 0.6667, 0.1631], ["Si", 0.3333, 0.0, 0.1631], ["Si", 0.1667, 0.1667, 0.1631], ["Si", 0.3333, 0.5, 0.1631], ["Si", 0.5, 0.8333, 0.1631], ["Si", 0.5, 0.3333, 0.1631], ["Si", 0.6667, 0.6667, 0.1631], ["Si", 0.8333, 0.0, 0.1631], ["Si", 0.6667, 0.1667, 0.1631], ["Si", 0.8333, 0.5, 0.1631], ["Si", 0.0, 0.8333, 0.1631], ["Si", 0.0, 0.3333, 0.1631], ["C", 1.0, 0.5, 0.1766], ["C", 0.1667, 0.8333, 0.1766], ["C", 0.0, 0.0, 0.1766], ["C", 0.1667, 0.3333, 0.1766], ["C", 0.3333, 0.6667, 0.1766], ["C", 0.3333, 0.1667, 0.1766], ["C", 0.5, 0.5, 0.1766], ["C", 0.6667, 0.8333, 0.1766], ["C", 0.5, 1.0, 0.1766], ["C", 0.6667, 0.3333, 0.1766], ["C", 0.8333, 0.6667, 0.1766], ["C", 0.8333, 0.1667, 0.1766], ["Si", 1.0, 0.5, 0.2174], ["Si", 0.1667, 0.8333, 0.2174], ["Si", 0.0, 0.0, 0.2174], ["Si", 0.1667, 0.3333, 0.2174], ["Si", 0.3333, 0.6667, 0.2174], ["Si", 0.3333, 0.1667, 0.2174], ["Si", 0.5, 0.5, 0.2174], ["Si", 0.6667, 0.8333, 0.2174], ["Si", 0.5, 1.0, 0.2174], ["Si", 0.6667, 0.3333, 0.2174], ["Si", 0.8333, 0.6667, 0.2174], ["Si", 0.8333, 0.1667, 0.2174], ["C", 0.1667, 0.6667, 0.2311], ["C", 0.3333, 0.0, 0.2311], ["C", 0.1667, 0.1667, 0.2311], ["C", 0.3333, 0.5, 0.2311], ["C", 0.5, 0.8333, 0.2311], ["C", 0.5, 0.3333, 0.2311], ["C", 0.6667, 0.6667, 0.2311], ["C", 0.8333, 0.0, 0.2311], ["C", 0.6667, 0.1667, 0.2311], ["C", 0.8333, 0.5, 0.2311], ["C", 0.0, 0.8333, 0.2311], ["C", 0.0, 0.3333, 0.2311], ["H", 0.1667, 0.6667, 0.2542], ["H", 0.3333, 0.0, 0.2542], ["H", 0.1667, 0.1667, 0.2542], ["H", 0.3333, 0.5, 0.2542], ["H", 0.5, 0.8333, 0.2542], ["H", 0.5, 0.3333, 0.2542], ["H", 0.6667, 0.6667, 0.2542], ["H", 0.8333, 0.0, 0.2542], ["H", 0.6667, 0.1667, 0.2542], ["H", 0.8333, 0.5, 0.2542], ["H", 0.0, 0.8333, 0.2542], ["H", 0.0, 0.3333, 0.2542], ["O", 0.6804, 0.955, 0.8767], ["Sr", 0.2114, 0.7061, 0.9291], ["O", 0.4272, 0.1258, 0.8442], ["Sr", 0.1681, 0.9984, 0.8696], ["O", 0.0553, 0.4987, 0.7307], ["O", 0.5071, 0.4952, 0.9656], ["O", 0.0346, 0.0877, 0.8119], ["Sr", 0.1489, 0.9679, 0.6611], ["O", 0.2789, 0.11, 0.787], ["O", 0.0327, 0.7194, 0.6752], ["Ti", 0.4578, 0.8148, 0.7721], ["O", 0.9718, 0.0463, 0.885], ["O", 0.2876, 0.8201, 0.7699], ["O", 0.3658, 0.6669, 0.9639], ["O", 0.0149, 0.8336, 0.9127], ["O", 0.5042, 0.4992, 0.6983], ["O", 0.0814, 0.3307, 0.8659], ["Sr", 0.1035, 0.5651, 0.7805], ["O", 0.5068, 0.513, 0.6277], ["Ti", 0.3909, 0.1179, 0.7512], ["Sr", 0.6713, 0.6899, 0.6635], ["Sr", 0.0372, 0.8619, 0.79], ["O", 0.9961, 0.006, 0.629], ["O", 0.1929, 0.9876, 0.736], ["O", 0.6492, 0.3125, 0.6276], ["Ti", 0.5787, 0.3859, 0.7057], ["O", 0.9829, 0.7913, 0.8438], ["Ti", 0.6247, 0.0284, 0.7128], ["Ti", 0.1826, 0.231, 0.7951], ["O", 0.3416, 0.1782, 0.9636], ["Sr", 0.6468, 0.9937, 0.9299], ["Sr", 0.7656, 0.7658, 0.8824], ["O", 0.8282, 0.1874, 0.625], ["O", 0.468, 0.0416, 0.7242], ["O", 0.8684, 0.541, 0.8837], ["Ti", 0.8562, 0.116, 0.8729], ["Sr", 0.8056, 0.0767, 0.7818], ["O", 0.0398, 0.0562, 0.6952], ["O", 0.1993, 0.7742, 0.8759], ["O", 0.8351, 0.1685, 0.9629], ["O", 0.3713, 0.9398, 0.6694], ["O", 0.6335, 0.8328, 0.6285], ["Ti", 0.8865, 0.3748, 0.7151], ["O", 0.5504, 0.645, 0.8507], ["O", 0.8282, 0.1992, 0.8379], ["O", 0.6473, 0.3436, 0.9656], ["Ti", 0.4428, 0.8307, 0.6561], ["O", 0.0147, 0.5269, 0.627], ["O", 0.9167, 0.941, 0.7555], ["Ti", 0.4534, 0.5989, 0.9343], ["Ti", 0.5431, 0.1585, 0.6532], ["O", 0.6089, 0.9226, 0.7459], ["Sr", 0.5657, 0.5916, 0.8033], ["O", 0.483, 0.982, 0.9639], ["O", 0.4435, 0.2972, 0.7386], ["O", 0.4691, 0.2392, 0.6803], ["Ti", 0.4863, 0.3193, 0.9406], ["Ti", 0.4498, 0.2193, 0.8112], ["Ti", 0.1535, 0.5031, 0.657], ["O", 0.3554, 0.6247, 0.9045], ["Sr", 0.4552, 0.8102, 0.8541], ["O", 0.0339, 0.5413, 0.8331], ["Ti", 0.9005, 0.5643, 0.6577], ["O", 0.5584, 0.8616, 0.8049], ["O", 0.1419, 0.3822, 0.8052], ["O", 0.994, 0.0003, 0.9644], ["O", 0.3371, 0.1475, 0.6274], ["Ti", 0.0131, 0.3584, 0.8335], ["Ti", 0.0641, 0.0572, 0.7334], ["O", 0.8358, 0.2155, 0.9021], ["O", 0.5415, 0.1759, 0.7788], ["O", 0.4219, 0.4166, 0.916], ["O", 0.2994, 0.6615, 0.6784], ["Sr", 0.2217, 0.7879, 0.7144], ["O", 0.6698, 0.164, 0.6783], ["O", 0.7431, 0.5042, 0.6815], ["O", 0.8661, 0.3363, 0.7849], ["O", 0.7338, 0.3879, 0.7334], ["O", 0.5056, 0.9994, 0.6255], ["O", 0.1909, 0.3549, 0.965], ["O", 0.8402, 0.6574, 0.6284], ["Sr", 0.8262, 0.4031, 0.9302], ["O", 0.9539, 0.4302, 0.6762], ["O", 0.3937, 0.6234, 0.7678], ["O", 0.1591, 0.3772, 0.6807], ["Sr", 0.293, 0.4597, 0.7268], ["O", 0.5903, 0.8844, 0.6849], ["Ti", 0.7469, 0.4002, 0.7779], ["Sr", 0.9076, 0.1423, 0.6661], ["Sr", 0.3347, 0.3345, 0.6571], ["O", 0.6362, 0.3908, 0.8131], ["O", 0.1581, 0.8424, 0.9651], ["Sr", 0.0427, 0.2115, 0.9303], ["O", 0.6293, 0.7485, 0.9287], ["O", 0.3607, 0.3358, 0.8175], ["O", 0.0202, 0.52, 0.9628], ["O", 0.3218, 0.6784, 0.6266], ["O", 0.8641, 0.5919, 0.7792], ["O", 0.1652, 0.3725, 0.6269], ["O", 0.5604, 0.2631, 0.9122], ["Sr", 0.3474, 0.4407, 0.8687], ["Sr", 0.6769, 0.3021, 0.8636], ["O", 0.8419, 0.6725, 0.9642], ["Ti", 0.9963, 0.8384, 0.9494], ["Ti", 0.0192, 0.6603, 0.8608], ["O", 0.8259, 0.1792, 0.7216], ["O", 0.1427, 0.2342, 0.755]]}, "structure_after_r2scan": {"lattice_angstrom": [[9.228, 5.328, 0.0], [-9.228, 5.328, 0.0], [0.0, 0.0, 46.318]], "sites_fractional": [["Si", 0.9975, 0.4995, 0.5923], ["Si", 0.1675, 0.8337, 0.5838], ["Si", 0.0009, 0.008, 0.594], ["Si", 0.1664, 0.3427, 0.5909], ["Si", 0.3387, 0.6708, 0.5906], ["Si", 0.3357, 0.1649, 0.5922], ["Si", 0.5003, 0.5014, 0.5929], ["Si", 0.6707, 0.8362, 0.5939], ["Si", 0.5042, 0.9994, 0.5915], ["Si", 0.665, 0.3302, 0.5921], ["Si", 0.8297, 0.662, 0.5934], ["Si", 0.8387, 0.1741, 0.5926], ["C", 0.1665, 0.6659, 0.5781], ["C", 0.3357, 0.9995, 0.5775], ["C", 0.1698, 0.1716, 0.5796], ["C", 0.3362, 0.5038, 0.5776], ["C", 0.5043, 0.8355, 0.578], ["C", 0.5002, 0.3333, 0.5786], ["C", 0.6685, 0.668, 0.5791], ["C", 0.8353, 0.0034, 0.5789], ["C", 0.6675, 0.167, 0.5781], ["C", 0.8319, 0.4989, 0.5788], ["C", 0.9989, 0.8346, 0.5801], ["C", 0.0011, 0.3385, 0.577], ["Si", 0.1663, 0.6654, 0.5366], ["Si", 0.3345, 0.0005, 0.5364], ["Si", 0.1671, 0.1683, 0.5382], ["Si", 0.3345, 0.5007, 0.5374], ["Si", 0.502, 0.834, 0.5375], ["Si", 0.4999, 0.3337, 0.5379], ["Si", 0.6667, 0.6666, 0.5382], ["Si", 0.8335, 0.0009, 0.5383], ["Si", 0.6671, 0.1664, 0.5376], ["Si", 0.8321, 0.4988, 0.5378], ["Si", 0.9987, 0.8335, 0.5373], ["Si", 0.9996, 0.3339, 0.5371], ["C", 0.1667, 0.5, 0.5238], ["C", 0.3333, 0.8333, 0.5238], ["C", 0.1667, 1.0, 0.5238], ["C", 0.3333, 0.3333, 0.5238], ["C", 0.5, 0.6667, 0.5238], ["C", 0.5, 0.1667, 0.5238], ["C", 0.6667, 0.5, 0.5238], ["C", 0.8333, 0.8333, 0.5238], ["C", 0.6667, 1.0, 0.5238], ["C", 0.8333, 0.3333, 0.5238], ["C", 0.0, 0.6667, 0.5238], ["C", 0.0, 0.1667, 0.5238], ["Si", 0.1667, 0.5, 0.4829], ["Si", 0.3333, 0.8333, 0.4829], ["Si", 0.1667, 1.0, 0.4829], ["Si", 0.3333, 0.3333, 0.4829], ["Si", 0.5, 0.6667, 0.4829], ["Si", 0.5, 0.1667, 0.4829], ["Si", 0.6667, 0.5, 0.4829], ["Si", 0.8333, 0.8333, 0.4829], ["Si", 0.6667, 1.0, 0.4829], ["Si", 0.8333, 0.3333, 0.4829], ["Si", 0.0, 0.6667, 0.4829], ["Si", 0.0, 0.1667, 0.4829], ["C", 0.1667, 0.6667, 0.4693], ["C", 0.3333, 0.0, 0.4693], ["C", 0.1667, 0.1667, 0.4693], ["C", 0.3333, 0.5, 0.4693], ["C", 0.5, 0.8333, 0.4693], ["C", 0.5, 0.3333, 0.4693], ["C", 0.6667, 0.6667, 0.4693], ["C", 0.8333, 0.0, 0.4693], ["C", 0.6667, 0.1667, 0.4693], ["C", 0.8333, 0.5, 0.4693], ["C", 0.0, 0.8333, 0.4693], ["C", 0.0, 0.3333, 0.4693], ["Si", 0.1667, 0.6667, 0.4286], ["Si", 0.3333, 0.0, 0.4286], ["Si", 0.1667, 0.1667, 0.4286], ["Si", 0.3333, 0.5, 0.4286], ["Si", 0.5, 0.8333, 0.4286], ["Si", 0.5, 0.3333, 0.4286], ["Si", 0.6667, 0.6667, 0.4286], ["Si", 0.8333, 0.0, 0.4286], ["Si", 0.6667, 0.1667, 0.4286], ["Si", 0.8333, 0.5, 0.4286], ["Si", 0.0, 0.8333, 0.4286], ["Si", 0.0, 0.3333, 0.4286], ["C", 1.0, 0.5, 0.4151], ["C", 0.1667, 0.8333, 0.4151], ["C", 0.0, 0.0, 0.4151], ["C", 0.1667, 0.3333, 0.4151], ["C", 0.3333, 0.6667, 0.4151], ["C", 0.3333, 0.1667, 0.4151], ["C", 0.5, 0.5, 0.4151], ["C", 0.6667, 0.8333, 0.4151], ["C", 0.5, 1.0, 0.4151], ["C", 0.6667, 0.3333, 0.4151], ["C", 0.8333, 0.6667, 0.4151], ["C", 0.8333, 0.1667, 0.4151], ["Si", 1.0, 0.5, 0.3742], ["Si", 0.1667, 0.8333, 0.3742], ["Si", 0.0, 0.0, 0.3742], ["Si", 0.1667, 0.3333, 0.3742], ["Si", 0.3333, 0.6667, 0.3742], ["Si", 0.3333, 0.1667, 0.3742], ["Si", 0.5, 0.5, 0.3742], ["Si", 0.6667, 0.8333, 0.3742], ["Si", 0.5, 1.0, 0.3742], ["Si", 0.6667, 0.3333, 0.3742], ["Si", 0.8333, 0.6667, 0.3742], ["Si", 0.8333, 0.1667, 0.3742], ["C", 0.1667, 0.6667, 0.3606], ["C", 0.3333, 0.0, 0.3606], ["C", 0.1667, 0.1667, 0.3606], ["C", 0.3333, 0.5, 0.3606], ["C", 0.5, 0.8333, 0.3606], ["C", 0.5, 0.3333, 0.3606], ["C", 0.6667, 0.6667, 0.3606], ["C", 0.8333, 0.0, 0.3606], ["C", 0.6667, 0.1667, 0.3606], ["C", 0.8333, 0.5, 0.3606], ["C", 0.0, 0.8333, 0.3606], ["C", 0.0, 0.3333, 0.3606], ["H", 0.1667, 0.6667, 0.3375], ["H", 0.3333, 0.0, 0.3375], ["H", 0.1667, 0.1667, 0.3375], ["H", 0.3333, 0.5, 0.3375], ["H", 0.5, 0.8333, 0.3375], ["H", 0.5, 0.3333, 0.3375], ["H", 0.6667, 0.6667, 0.3375], ["H", 0.8333, 0.0, 0.3375], ["H", 0.6667, 0.1667, 0.3375], ["H", 0.8333, 0.5, 0.3375], ["H", 0.0, 0.8333, 0.3375], ["H", 0.0, 0.3333, 0.3375], ["Si", 0.0014, 0.5024, 0.9975], ["Si", 0.1691, 0.8351, 0.0011], ["Si", 0.0014, 0.0041, 1.0], ["Si", 0.1692, 0.34, 0.9983], ["Si", 0.3365, 0.6648, 0.9986], ["Si", 0.3327, 0.1654, 0.9996], ["Si", 0.4954, 0.4938, 0.0004], ["Si", 0.666, 0.8329, 0.0082], ["Si", 0.4999, 0.0024, 0.9978], ["Si", 0.6619, 0.3338, 0.0004], ["Si", 0.8325, 0.6654, 0.0003], ["Si", 0.8334, 0.1708, 0.9977], ["C", 0.1697, 0.6676, 0.0125], ["C", 0.3343, 0.0006, 0.0135], ["C", 0.1666, 0.1692, 0.0126], ["C", 0.3348, 0.5015, 0.0139], ["C", 0.4995, 0.8343, 0.0133], ["C", 0.4968, 0.3314, 0.0147], ["C", 0.665, 0.6642, 0.0133], ["C", 0.8338, 0.0022, 0.013], ["C", 0.6666, 0.1678, 0.0126], ["C", 0.8332, 0.5005, 0.0129], ["C", 0.9994, 0.8349, 0.0135], ["C", 0.9999, 0.3351, 0.0124], ["Si", 0.1671, 0.6659, 0.0536], ["Si", 0.3341, 0.0007, 0.0541], ["Si", 0.167, 0.1673, 0.0537], ["Si", 0.3328, 0.4996, 0.0541], ["Si", 0.499, 0.8334, 0.0549], ["Si", 0.4986, 0.3322, 0.0546], ["Si", 0.666, 0.6651, 0.0552], ["Si", 0.8341, 0.0015, 0.0549], ["Si", 0.6667, 0.1674, 0.0535], ["Si", 0.8339, 0.4998, 0.0538], ["Si", 0.0004, 0.8337, 0.0543], ["Si", 0.9996, 0.3341, 0.0533], ["C", 0.1667, 0.5, 0.0678], ["C", 0.3333, 0.8333, 0.0678], ["C", 0.1667, 1.0, 0.0678], ["C", 0.3333, 0.3333, 0.0678], ["C", 0.5, 0.6667, 0.0678], ["C", 0.5, 0.1667, 0.0678], ["C", 0.6667, 0.5, 0.0678], ["C", 0.8333, 0.8333, 0.0678], ["C", 0.6667, 1.0, 0.0678], ["C", 0.8333, 0.3333, 0.0678], ["C", 0.0, 0.6667, 0.0678], ["C", 0.0, 0.1667, 0.0678], ["Si", 0.1667, 0.5, 0.1087], ["Si", 0.3333, 0.8333, 0.1087], ["Si", 0.1667, 1.0, 0.1087], ["Si", 0.3333, 0.3333, 0.1087], ["Si", 0.5, 0.6667, 0.1087], ["Si", 0.5, 0.1667, 0.1087], ["Si", 0.6667, 0.5, 0.1087], ["Si", 0.8333, 0.8333, 0.1087], ["Si", 0.6667, 1.0, 0.1087], ["Si", 0.8333, 0.3333, 0.1087], ["Si", 0.0, 0.6667, 0.1087], ["Si", 0.0, 0.1667, 0.1087], ["C", 0.1667, 0.6667, 0.1223], ["C", 0.3333, 0.0, 0.1223], ["C", 0.1667, 0.1667, 0.1223], ["C", 0.3333, 0.5, 0.1223], ["C", 0.5, 0.8333, 0.1223], ["C", 0.5, 0.3333, 0.1223], ["C", 0.6667, 0.6667, 0.1223], ["C", 0.8333, 0.0, 0.1223], ["C", 0.6667, 0.1667, 0.1223], ["C", 0.8333, 0.5, 0.1223], ["C", 0.0, 0.8333, 0.1223], ["C", 0.0, 0.3333, 0.1223], ["Si", 0.1667, 0.6667, 0.1631], ["Si", 0.3333, 0.0, 0.1631], ["Si", 0.1667, 0.1667, 0.1631], ["Si", 0.3333, 0.5, 0.1631], ["Si", 0.5, 0.8333, 0.1631], ["Si", 0.5, 0.3333, 0.1631], ["Si", 0.6667, 0.6667, 0.1631], ["Si", 0.8333, 0.0, 0.1631], ["Si", 0.6667, 0.1667, 0.1631], ["Si", 0.8333, 0.5, 0.1631], ["Si", 0.0, 0.8333, 0.1631], ["Si", 0.0, 0.3333, 0.1631], ["C", 1.0, 0.5, 0.1766], ["C", 0.1667, 0.8333, 0.1766], ["C", 0.0, 0.0, 0.1766], ["C", 0.1667, 0.3333, 0.1766], ["C", 0.3333, 0.6667, 0.1766], ["C", 0.3333, 0.1667, 0.1766], ["C", 0.5, 0.5, 0.1766], ["C", 0.6667, 0.8333, 0.1766], ["C", 0.5, 1.0, 0.1766], ["C", 0.6667, 0.3333, 0.1766], ["C", 0.8333, 0.6667, 0.1766], ["C", 0.8333, 0.1667, 0.1766], ["Si", 1.0, 0.5, 0.2174], ["Si", 0.1667, 0.8333, 0.2174], ["Si", 0.0, 0.0, 0.2174], ["Si", 0.1667, 0.3333, 0.2174], ["Si", 0.3333, 0.6667, 0.2174], ["Si", 0.3333, 0.1667, 0.2174], ["Si", 0.5, 0.5, 0.2174], ["Si", 0.6667, 0.8333, 0.2174], ["Si", 0.5, 1.0, 0.2174], ["Si", 0.6667, 0.3333, 0.2174], ["Si", 0.8333, 0.6667, 0.2174], ["Si", 0.8333, 0.1667, 0.2174], ["C", 0.1667, 0.6667, 0.2311], ["C", 0.3333, 0.0, 0.2311], ["C", 0.1667, 0.1667, 0.2311], ["C", 0.3333, 0.5, 0.2311], ["C", 0.5, 0.8333, 0.2311], ["C", 0.5, 0.3333, 0.2311], ["C", 0.6667, 0.6667, 0.2311], ["C", 0.8333, 0.0, 0.2311], ["C", 0.6667, 0.1667, 0.2311], ["C", 0.8333, 0.5, 0.2311], ["C", 0.0, 0.8333, 0.2311], ["C", 0.0, 0.3333, 0.2311], ["H", 0.1667, 0.6667, 0.2542], ["H", 0.3333, 0.0, 0.2542], ["H", 0.1667, 0.1667, 0.2542], ["H", 0.3333, 0.5, 0.2542], ["H", 0.5, 0.8333, 0.2542], ["H", 0.5, 0.3333, 0.2542], ["H", 0.6667, 0.6667, 0.2542], ["H", 0.8333, 0.0, 0.2542], ["H", 0.6667, 0.1667, 0.2542], ["H", 0.8333, 0.5, 0.2542], ["H", 0.0, 0.8333, 0.2542], ["H", 0.0, 0.3333, 0.2542], ["O", 0.6164, 0.9086, 0.8789], ["Sr", 0.1848, 0.6929, 0.9281], ["O", 0.3888, 0.1266, 0.8475], ["Sr", 0.112, 0.9552, 0.8637], ["O", 0.9962, 0.4219, 0.7302], ["O", 0.4961, 0.482, 0.9653], ["O", 0.0018, 0.017, 0.8144], ["Sr", 0.1, 0.9183, 0.6618], ["O", 0.2366, 0.0485, 0.7877], ["O", 0.9701, 0.6689, 0.6788], ["Ti", 0.3942, 0.7435, 0.7724], ["O", 0.9036, 0.9631, 0.8862], ["O", 0.2218, 0.7443, 0.7711], ["O", 0.3557, 0.6669, 0.9634], ["O", 0.0128, 0.8125, 0.9135], ["O", 0.4564, 0.4576, 0.6983], ["O", 0.0982, 0.2621, 0.8678], ["Sr", 0.0482, 0.4828, 0.7809], ["O", 0.4935, 0.4979, 0.6276], ["Ti", 0.338, 0.0667, 0.75], ["Sr", 0.642, 0.6597, 0.6648], ["Sr", 0.0017, 0.7918, 0.7883], ["O", 0.0052, 0.013, 0.6286], ["O", 0.1335, 0.9236, 0.7365], ["O", 0.6605, 0.3193, 0.6281], ["Ti", 0.5319, 0.344, 0.705], ["O", 0.9509, 0.7255, 0.8417], ["Ti", 0.568, 0.9746, 0.7134], ["Ti", 0.1324, 0.1578, 0.7934], ["O", 0.3383, 0.1644, 0.9642], ["Sr", 0.6398, 0.938, 0.9342], ["Sr", 0.7374, 0.6876, 0.8847], ["O", 0.8576, 0.2028, 0.6265], ["O", 0.4081, 0.9852, 0.7237], ["O", 0.8642, 0.501, 0.8848], ["Ti", 0.7998, 0.0452, 0.8745], ["Sr", 0.7619, 0.0168, 0.7786], ["O", 0.9444, 0.9531, 0.6955], ["O", 0.1813, 0.7462, 0.8749], ["O", 0.834, 0.1604, 0.9629], ["O", 0.2834, 0.853, 0.6705], ["O", 0.6724, 0.8377, 0.6286], ["Ti", 0.8264, 0.3056, 0.7138], ["O", 0.5293, 0.5776, 0.8524], ["O", 0.8178, 0.1607, 0.8413], ["O", 0.6421, 0.3372, 0.9657], ["Ti", 0.3657, 0.7553, 0.6616], ["O", 0.9982, 0.5108, 0.6279], ["O", 0.8504, 0.8556, 0.7572], ["Ti", 0.3881, 0.5445, 0.9347], ["Ti", 0.5336, 0.1581, 0.6509], ["O", 0.5461, 0.8671, 0.7472], ["Sr", 0.5266, 0.5501, 0.8017], ["O", 0.4954, 0.988, 0.9636], ["O", 0.3803, 0.2402, 0.7362], ["O", 0.4281, 0.1993, 0.6794], ["Ti", 0.4761, 0.3135, 0.9416], ["Ti", 0.4123, 0.1832, 0.8102], ["Ti", 0.0726, 0.409, 0.6573], ["O", 0.2762, 0.552, 0.9064], ["Sr", 0.4028, 0.7152, 0.8592], ["O", 0.0421, 0.4893, 0.8369], ["Ti", 0.8561, 0.5236, 0.657], ["O", 0.4864, 0.771, 0.8063], ["O", 0.084, 0.3008, 0.8045], ["O", 0.9944, 0.9991, 0.9637], ["O", 0.345, 0.1428, 0.6269], ["Ti", 0.0122, 0.3016, 0.8395], ["Ti", 0.9884, 0.9701, 0.733], ["O", 0.8132, 0.1662, 0.9028], ["O", 0.4957, 0.1366, 0.7766], ["O", 0.3501, 0.3539, 0.9204], ["O", 0.2265, 0.5734, 0.6778], ["Sr", 0.1464, 0.7097, 0.7161], ["O", 0.6271, 0.1247, 0.6801], ["O", 0.6899, 0.4565, 0.6796], ["O", 0.8052, 0.2633, 0.783], ["O", 0.6835, 0.3347, 0.7319], ["O", 0.5026, 0.0035, 0.6271], ["O", 0.1852, 0.3613, 0.9641], ["O", 0.8305, 0.6494, 0.6289], ["Sr", 0.8098, 0.3553, 0.9313], ["O", 0.8958, 0.3797, 0.676], ["O", 0.3339, 0.5563, 0.7647], ["O", 0.0811, 0.2781, 0.6791], ["Sr", 0.2266, 0.3794, 0.7253], ["O", 0.5334, 0.8307, 0.6859], ["Ti", 0.7008, 0.342, 0.7761], ["Sr", 0.8231, 0.0417, 0.662], ["Sr", 0.3072, 0.3099, 0.6549], ["O", 0.6016, 0.3462, 0.8123], ["O", 0.157, 0.8383, 0.9655], ["Sr", 0.0564, 0.2098, 0.9261], ["O", 0.5633, 0.678, 0.9221], ["O", 0.3246, 0.296, 0.8107], ["O", 0.0031, 0.5141, 0.9627], ["O", 0.3383, 0.6844, 0.6253], ["O", 0.8359, 0.5306, 0.7781], ["O", 0.1648, 0.3732, 0.6255], ["O", 0.5617, 0.2961, 0.9093], ["Sr", 0.3597, 0.3522, 0.8688], ["Sr", 0.66, 0.266, 0.8619], ["O", 0.8336, 0.6778, 0.9647], ["Ti", 0.9958, 0.8343, 0.9497], ["Ti", 0.0088, 0.6143, 0.8602], ["O", 0.7668, 0.1122, 0.7233], ["O", 0.068, 0.1482, 0.7549]]}, "definitions": "The barrier for holes is the channel's valence edge less the insulator's, and that for electrons is the insulator's conduction edge less the channel's. By our own rule, the glass's valence edge passes over one filled level for every 20 anions, which in oxides usually puts it 0.2 to 0.7 eV under the highest, and with nitrogen can put it further. Its conduction edge passes over up to as many empty levels that are spread over fewer than ten atoms.", "run_times": ["r²SCAN and HSE06 on the channel's crystal (8 atoms): 8 s on 16 vCPUs (Intel Xeon).", "melt, quench and vibrations of the glass with PET-MAD, 6 runs (105 atoms): 3,037 to 3,179 s each on 4 vCPUs (AMD EPYC).", "r²SCAN relaxation of the glass in the DFT code, 6 runs (105 atoms): 158 to 1,038 s each on 16 vCPUs (AMD EPYC, Intel Xeon).", "levels of the glass in the DFT code, once with HSE06 and twice with dielectric-dependent PBE0, 6 runs (105 atoms): 430 to 1,844 s each on 16 vCPUs (AMD EPYC, Intel Xeon).", "melt and quench of the insulator on the channel with PET-MAD, 10 runs (275 atoms): 987 to 1,497 s each on 16 vCPUs (AMD EPYC).", "r²SCAN relaxation of the stack in the DFT code, 10 runs (371 atoms): 227 to 561 s each on 16 vCPUs (AMD EPYC, Intel Xeon)."]}